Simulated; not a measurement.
{"title": "The binding of Cu–O pairs in Rh", "host": {"structure": "face-centred cubic", "space_group": "Fm-3m (225)", "sites_in_the_supercell": 108, "its_shortest_side_Å": 11.4}, "method": "Plane-wave PAW DFT in VASP 6.6.1, at 0 K and with no zero-point energy, in one periodic supercell of the ideal crystal. The learned potential PET-MAD proposed starts, and r²SCAN relaxed them. PBEsol and RPBE are single points on those structures, scaled to each one's own volume, and might themselves prefer others. All three share r²SCAN's corrections for a denser k-mesh and for elastic images. Relaxations were at a fixed lattice, at 420 eV on a 2×2×2 shifted mesh. The pairs' began shaken, and any symmetry that they nearly ended with was then made exact. The guests' values are from final single points at 500 eV, on a 4×4×4 shifted mesh, with Gaussian smearing of 0.2 eV extrapolated to none. The denser mesh is 6×6×6 shifted, with r²SCAN's density held, so VASP warns of its stress and forces, which aren't used. The potential relaxed 35 placings of the pair, and r²SCAN 3 of those: the nearest few, and the potential's lowest. So a lower form, or a bound one further apart, can have been missed. Sites are compared without the correction for images, with a replaced atom going to the bulk. No run with a guest had spin.", "definitions": "A binding energy is the total energy of the two lone guests' cells, less that of the pair's cell and the perfect one, so it's positive where they attract. It's corrected for each cell's elastic energy with its periodic images, by point dipoles in an anisotropic continuum, from r²SCAN's stresses and stiffness in all three methods. Each guest is on the site that r²SCAN found lowest for it alone, of those listed as tried, and may shift in a pair. Only the lowest place of each sort is given, and another, such as a second kind of void, can lie within 0.03 eV. The host lacks only the atoms that the guests replace. No further vacancy, antisite or third guest takes part, and nothing precipitates, though any of those may lie far lower. Spins are collinear, with no spin–orbit coupling. A relaxation volume is that by which the free crystal would swell, and a moment is that in the atom's own sphere. A guest's neighbours are the host's atoms up to 0.35 Å beyond its nearest. A lone guest's offset of under 0.1 Å from its site may only be left from a shaken start.", "lab_check": "Pairs of a substitutional and an interstitial guest missed our mark against measurements. For O with Ti, V and Ta in Nb, r²SCAN binds too weakly by 0.19, 0.14 and 0.24 eV (27, 25 and 80%), so its mean error is 37% of their mean binding, where the mark was 30%. The signs and the order are right. Those measurements (Lauf and Altstetter, Acta Metall. 27, 1979) rest on a model of trapping in alloys of a few per cent. No other host, and no interstitial but O, was checked.", "known_errors": "The cell's size is probably the largest error. Going from 108 to 256 atoms moved r²SCAN's binding energy of the closest pair by 0.004 eV (2%) for Al–Al in Cu and 0.005 (10%) for Cu–Cu in Al, but by 0.08 (48%) for Ti–O in Al, whose greatest fell by 0.06 (60%). So one of under about 0.1 eV may be the cell's, even where the methods agree. Relaxing at the coarser settings can leave 0.02 eV, which is 20% of a weak binding of 0.1 eV. In five cases, denser meshes moved r²SCAN's by up to 0.024 eV (at most 14% of a case's largest), and the other two methods', with the shared correction, by up to 0.04 (at most 42%). In two, a higher cutoff with harder datasets moved them by up to 0.008 eV (5%). Those tests moved a lone guest's relaxation volume by up to 1.3 Å³ (20%). A harder search with the same potential, from another seed, found no lower pair in 6 of 6 cases. All these tests were in Al or Cu, but for one of the self-consistent mesh in Mo. Halving the smearing moves a binding energy by 0.005 eV on average (5% of a weak one), and by up to 0.025. No second code has repeated these values.", "host's_volume_per_atom_Å³": {"r²SCAN": 13.77, "PBEsol": 13.5, "RPBE": 14.31}, "lone_guests_in_r²SCAN": {"Cu": {"site": "in place of Rh", "neighbours_Å": "12 Rh at 2.68", "off_its_site_Å": 0.0, "Bader_charge": 0.23, "relaxation_volume_Å³": -1.6, "principal_elastic_dipoles_eV": [-2.8, -2.8, -2.8]}, "O": {"site": "between the sites", "other_sites_tried_eV_above_it": {"off-centre in a vacancy of Rh": 0.26}, "neighbours_Å": "4 Rh at 1.91", "Bader_charge": -0.85, "relaxation_volume_Å³": 11.9, "principal_elastic_dipoles_eV": [20.9, 20.9, 20.9]}}, "pairs": [{"distance_Å": 1.84, "binding_energy_eV": {"r²SCAN": 0.344, "PBEsol": 0.374, "RPBE": 0.294}, "of_which_the_corrections_eV": {"for_images": -0.016, "to_the_densest_mesh": 0.024}, "r²SCAN": {"shared_neighbours": 0, "change_in_relaxation_volume_Å³": -1.1, "host's_largest_move_Å": 0.23, "Cu": {"neighbours_Å": "3 Rh at 2.50, 6 Rh at 2.72", "off_its_site_Å": 0.31, "Bader_charge": 0.4}, "O": {"neighbours_Å": "3 Rh at 1.92", "Bader_charge": -0.88}}}, {"distance_Å": 3.17, "binding_energy_eV": {"r²SCAN": 0.041, "PBEsol": 0.05, "RPBE": 0.048}, "of_which_the_corrections_eV": {"for_images": -0.01, "to_the_densest_mesh": 0.004}, "r²SCAN": {"shared_neighbours": 2, "change_in_relaxation_volume_Å³": 0.1, "host's_largest_move_Å": 0.27, "Cu": {"neighbours_Å": "2 Rh at 2.67, 3 Rh at 2.68, 4 Rh at 2.70, 1 Rh at 2.71, 2 Rh at 2.73", "off_its_site_Å": 0.02, "Bader_charge": 0.22}, "O": {"neighbours_Å": "4 Rh at 1.91", "Bader_charge": -0.85}}}, {"distance_Å": 4.2, "binding_energy_eV": {"r²SCAN": 0.057, "PBEsol": 0.054, "RPBE": 0.037}, "of_which_the_corrections_eV": {"for_images": -0.013, "to_the_densest_mesh": 0.007}, "r²SCAN": {"shared_neighbours": 1, "change_in_relaxation_volume_Å³": -0.3, "host's_largest_move_Å": 0.32, "Cu": {"neighbours_Å": "1 Rh at 2.51, 1 Rh at 2.60, 2 Rh at 2.65, 2 Rh at 2.66, 2 Rh at 2.68, 2 Rh at 2.74, 2 Rh at 2.76", "off_its_site_Å": 0.09, "Bader_charge": 0.23}, "O": {"neighbours_Å": "4 Rh at 1.92", "Bader_charge": -0.85}}}], "greatest_binding_energy_of_these_eV": {"r²SCAN": 0.344, "PBEsol": 0.374, "RPBE": 0.294}, "the_methods'_agreement": {"the_closest_form": "attracts in r²SCAN, PBEsol and RPBE", "each_method's_lowest_form": "attracts in r²SCAN, PBEsol and RPBE", "methods_that_prefer_another_form_than_r²SCAN's_by_over_0.02_eV": "none"}, "pairing_constant": {"about": "The number of pairs over the product of the lone guests' numbers, all three counted per host atom, in a dilute solution at equilibrium. It's summed over the listed forms that bind, each by its number of orientations, and has no vibrational or magnetic entropy, so it's good only to an order of magnitude at best. It's less sure where a lone guest rattles on its site, as F does in Cu, whose 24 orientations could as well count as one. The guests may not move fast enough to reach it.", "log10_at_100_°C": {"r²SCAN": 5.2, "PBEsol": 5.7, "RPBE": 4.6}, "log10_at_400_°C": {"r²SCAN": 3.2, "PBEsol": 3.4, "RPBE": 2.8}}, "atoms_near_r²SCAN's_lowest_pair_Å": "Cu 0.00 0.00 0.00; O -1.06 1.06 -1.06; Rh -2.21 2.21 -0.04; Rh -2.21 0.04 -2.21; Rh -0.04 2.21 -2.21; Rh 1.76 0.17 1.76; Rh -0.17 -1.76 1.76; Rh 1.76 -1.76 -0.17; Rh -2.08 0.17 1.74; Rh -0.17 2.08 1.74; Rh 1.74 2.08 -0.17; Rh -2.08 -1.74 -0.17; Rh 1.74 0.17 -2.08; Rh -0.17 -1.74 -2.08; Rh -3.99 0.17 -0.17; Rh -0.17 3.99 -0.17; Rh -0.17 0.17 -3.99; Rh -2.09 2.09 -4.00; Rh -4.00 2.09 -2.09; Rh -2.09 4.00 -2.09", "run_times": ["a reference's energy against its size, by r²SCAN in VASP (1 atoms): 79 s on 32 vCPUs (AMD EPYC).", "a reference's energy against its size, by PBEsol in VASP (1 atoms): 105 s on 32 vCPUs (AMD EPYC).", "a reference's energy against its size, by RPBE in VASP (1 atoms): 43 s on 32 vCPUs (AMD EPYC).", "a relaxation by r²SCAN at the quick settings, in VASP, 10 runs (108 to 109 atoms): 1,771 to 4,744 s each on 32 vCPUs (AMD EPYC, Intel Xeon).", "the strained host, for its stiffness, by r²SCAN in VASP, 6 runs (1 atoms): 308 to 544 s each on 32 vCPUs (AMD EPYC, Intel Xeon).", "tests of the perfect cell for a distortion and a moment, by r²SCAN in VASP (108 atoms): 8,045 s on 32 vCPUs (AMD EPYC).", "a single point by r²SCAN at the final settings, and on a denser mesh with its density held, in VASP, 7 runs (108 to 109 atoms): 3,075 to 19,170 s each on 32 vCPUs (AMD EPYC, Intel Xeon).", "a search with the learned potential PET-MAD, 6 runs: 23 to 146 s each on 8 vCPUs (AMD EPYC, Intel Xeon).", "a single point by PBEsol at the final settings, in VASP, 6 runs (108 to 109 atoms): 488 to 6,831 s each on 32 vCPUs (AMD EPYC, Intel Xeon).", "a single point by RPBE at the final settings, in VASP, 6 runs (108 to 109 atoms): 757 to 5,494 s each on 32 vCPUs (AMD EPYC, Intel Xeon)."]}